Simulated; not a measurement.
{"material": "amorphous Al₆₄Ge₃₆ oxide", "family": "silicate glasses and oxynitrides", "design": {"base": "Al", "second": "Ge", "second_percent": 36, "third": null, "third_percent": 0, "fourth": null, "fourth_percent": 0, "nitrogen": 0}, "nominal_atomic_percent": {"Al": 23.88, "Ge": 13.43, "O": 62.69}, "method": "One cell of this glass, which learned potentials quenched from the melt and DFT then relaxed. One cell's values scatter about the glass's. Springs kept the hot anions from pairing. So fast a quench leaves more disorder than a real glass has, and the composition may really crystallise or unmix. VASP then calculated the cells in r²SCAN+rVV10 at one k-point, without spin. A cell counts as relaxed if no force is over 0.15 eV/Å. A learned potential proposes how the ions follow a strain or a field, and directions in which it slides are pinned. That can leave one cell's modulus a fifth too high. The moduli are Voigt's averages, an upper bound. Neighbours are counted within 1.32 times the cation's usual distance to its three nearest anions, and their means are over the cations. The mean bond length averages each kind of bond's median. The formation energy is from the elements' crystals and molecules, whose runs had their own cutoff and k-meshes, with no correction. The electrons' responses are plain r²SCAN's. The spectrum is of independent electrons on a finer mesh, with the empty bands raised by HSE06's shift. Tauc's line is fitted where α is 30,000 to 200,000 per cm, and no gap is given where it ends well below the cells' lowest transitions. The index is at 633 nm, from ε∞ in a finite field, with that spectrum's dispersion.", "check_against_measurements": {"summary": "Against measurements on dense films and bulk glasses of oxides and oxynitrides, this method's mean error, and its root-mean-square error in a change, were: density 1% low and 5% (45 cases); Young's modulus 18% low and 21% (29 cases); index 1% high and 3% (34 cases); dielectric constant κ 3% low and 37% (76 cases); Tauc gap 13% low and 23% (31 cases, and 1 with no value). Over amorphous materials of all sorts, they were 1% high and 2% for 50 bond lengths, and 1% high and 13% for 53 coordination numbers. No formation energy or thermal conductivity was compared.", "properties": {"density": {"bar": "met", "least_change_taken_as_resolved": "12%"}, "Young's modulus": {"bar": "missed, with an error in a change of 21% (23% among films), against a bar of 11% and 64% for predicting no change", "least_change_taken_as_resolved": "26%"}, "refractive index": {"bar": "missed, with an error in a change of 4.1% among films, against a bar of 3.5% and 19% for predicting no change", "least_change_taken_as_resolved": "7%"}, "dielectric constant κ": {"bar": "missed, with an error in a change of 37% (45% among films), against a bar of 15% and 90% for predicting no change", "least_change_taken_as_resolved": "45%"}, "Tauc gap": {"bar": "missed, with an error in a change of 23%, against a bar of 9% and 39% for predicting no change", "least_change_taken_as_resolved": "26%"}, "mean bond length": {"bar": "missed, with an error in a change of 2.7% among films, against a bar of 2% and 22% for predicting no change", "least_change_taken_as_resolved": "4%"}, "mean coordination number": {"bar": "missed, with an error in a change of 13% (15% among films), against a bar of 10% and 69% for predicting no change", "least_change_taken_as_resolved": "17%"}}}, "atoms_in_the_cell": {"Al": 24, "Ge": 14, "O": 64}, "density_g_per_cm3": 3.783, "youngs_modulus_gpa": 134.756, "mean_coordination": 4.632, "mean_bond_length_angstrom": 1.805, "formation_energy_ev_per_atom": -2.609, "static_dielectric_constant": 9.075, "refractive_index": 1.719, "tauc_gap_ev": 4.861, "bulk_modulus_gpa": 105.552, "shear_modulus_gpa": 52.344, "electronic_dielectric_constant": 2.902, "hse06_gap_between_levels_at_gamma_ev": 4.729, "failures": [], "structure_from_the_learned_potential": {"cubic_cell_side_angstrom": 10.586, "positions_angstrom": {"Al": [[8.516, 10.328, 7.819], [9.457, 5.236, 8.387], [6.688, 8.678, 5.386], [1.5, 6.375, 8.357], [0.663, 9.569, 8.815], [6.202, 6.458, 7.273], [7.098, 0.206, 2.841], [6.117, 1.981, 8.751], [8.433, 6.841, 3.785], [4.366, 9.149, 7.398], [5.487, 5.954, 4.439], [2.078, 2.909, 4.807], [9.627, 9.569, 1.829], [9.206, 6.511, 0.904], [2.232, 9.752, 1.701], [4.205, 5.565, 9.894], [2.643, 9.968, 4.939], [2.759, 2.477, 2.028], [8.266, 3.827, 10.567], [6.19, 6.695, 1.454], [4.229, 4.511, 7.271], [5.932, 3.71, 0.887], [4.728, 8.932, 2.624], [7.915, 3.621, 3.439]], "Ge": [[0.649, 0.821, 6.354], [10.52, 1.488, 10.202], [0.147, 8.524, 4.173], [4.641, 0.876, 0.722], [10.554, 4.724, 3.152], [5.339, 2.754, 3.862], [8.511, 2.438, 6.669], [2.876, 8.334, 10.012], [9.163, 7.678, 6.925], [10.34, 1.523, 2.837], [7.63, 8.985, 10.545], [2.729, 6.958, 5.53], [4.185, 1.768, 6.474], [1.792, 3.748, 9.935]], "O": [[5.043, 2.866, 7.697], [3.256, 9.637, 3.362], [6.086, 4.375, 3.656], [9.243, 8.337, 3.147], [6.73, 1.982, 2.983], [4.634, 2.605, 1.263], [10.43, 6.442, 7.547], [0.801, 9.982, 5.08], [6.311, 9.62, 3.962], [1.463, 0.091, 7.665], [1.641, 8.104, 8.564], [0.722, 9.284, 2.521], [8.073, 2.89, 5.096], [5.474, 1.816, 5.268], [2.686, 5.986, 7.032], [9.474, 0.867, 6.68], [1.571, 9.538, 10.498], [7.936, 10.107, 1.343], [0.728, 4.91, 9.139], [9.11, 0.373, 3.316], [10.538, 5.82, 1.806], [5.273, 0.837, 9.76], [7.834, 6.543, 2.045], [5.502, 5.277, 6.139], [10.515, 0.693, 1.229], [3.223, 3.36, 6.209], [4.651, 0.237, 7.167], [7.969, 6.489, 7.584], [7.533, 3.952, 1.587], [5.473, 10.436, 1.858], [9.879, 0.192, 9.298], [1.357, 4.419, 4.068], [3.545, 8.658, 1.135], [1.428, 2.078, 9.517], [1.436, 1.819, 3.197], [6.974, 7.0, 4.766], [8.021, 9.153, 6.388], [5.264, 5.332, 0.713], [7.418, 9.654, 9.019], [5.316, 7.273, 2.821], [5.623, 8.08, 6.708], [9.297, 8.254, 0.406], [8.966, 3.692, 7.783], [9.624, 7.424, 5.235], [8.776, 5.466, 10.075], [6.714, 3.207, 9.934], [3.169, 8.672, 6.059], [3.77, 6.18, 4.46], [1.957, 3.698, 1.081], [3.603, 2.92, 3.548], [9.833, 8.968, 7.888], [9.651, 2.898, 10.52], [7.455, 1.403, 7.744], [5.167, 5.723, 8.481], [4.219, 8.772, 9.048], [2.942, 0.819, 1.265], [1.454, 7.388, 4.404], [6.368, 7.85, 0.193], [2.769, 6.538, 10.026], [9.653, 3.124, 2.795], [3.359, 4.143, 9.22], [2.783, 1.053, 5.449], [0.595, 2.403, 5.687], [8.968, 5.139, 3.924]]}}, "structure_relaxed_by_dft": {"cubic_cell_side_angstrom": 10.568, "positions_angstrom": {"Al": [[8.498, 10.312, 7.796], [9.429, 5.24, 8.357], [6.674, 8.663, 5.376], [1.493, 6.354, 8.339], [0.652, 9.551, 8.811], [6.194, 6.434, 7.258], [7.092, 0.212, 2.838], [6.113, 1.972, 8.735], [8.416, 6.837, 3.766], [4.358, 9.116, 7.385], [5.48, 5.947, 4.424], [2.077, 2.915, 4.8], [9.613, 9.562, 1.811], [9.191, 6.509, 0.889], [2.232, 9.736, 1.708], [4.197, 5.552, 9.882], [2.639, 9.942, 4.941], [2.761, 2.478, 2.033], [8.261, 3.821, 10.537], [6.175, 6.68, 1.455], [4.218, 4.504, 7.264], [5.93, 3.697, 0.898], [4.735, 8.926, 2.628], [7.913, 3.628, 3.422]], "Ge": [[0.675, 0.826, 6.347], [10.511, 1.484, 10.189], [0.14, 8.513, 4.154], [4.627, 0.873, 0.718], [10.554, 4.732, 3.137], [5.339, 2.753, 3.864], [8.506, 2.432, 6.648], [2.859, 8.312, 10.006], [9.151, 7.668, 6.908], [10.325, 1.519, 2.85], [7.606, 8.983, 10.517], [2.714, 6.92, 5.508], [4.17, 1.762, 6.475], [1.781, 3.743, 9.921]], "O": [[5.039, 2.861, 7.687], [3.26, 9.626, 3.367], [6.082, 4.378, 3.64], [9.219, 8.324, 3.114], [6.728, 1.986, 2.975], [4.618, 2.607, 1.265], [10.418, 6.43, 7.513], [0.803, 9.962, 5.075], [6.295, 9.596, 3.948], [1.473, 0.078, 7.665], [1.62, 8.078, 8.566], [0.724, 9.277, 2.523], [8.052, 2.899, 5.081], [5.456, 1.791, 5.259], [2.688, 5.96, 7.027], [9.471, 0.865, 6.67], [1.552, 9.521, 10.495], [7.924, 10.111, 1.327], [0.716, 4.899, 9.114], [9.083, 0.371, 3.318], [10.528, 5.828, 1.787], [5.252, 0.832, 9.731], [7.821, 6.529, 2.032], [5.491, 5.262, 6.124], [10.496, 0.692, 1.237], [3.218, 3.361, 6.197], [4.644, 0.218, 7.144], [7.956, 6.47, 7.571], [7.538, 3.95, 1.579], [5.471, 10.427, 1.857], [9.848, 0.193, 9.29], [1.366, 4.428, 4.075], [3.548, 8.652, 1.137], [1.439, 2.067, 9.489], [1.443, 1.819, 3.208], [6.964, 6.989, 4.759], [8.001, 9.145, 6.377], [5.259, 5.319, 0.714], [7.384, 9.647, 8.988], [5.306, 7.26, 2.825], [5.613, 8.052, 6.693], [9.282, 8.25, 0.39], [8.933, 3.688, 7.775], [9.598, 7.428, 5.211], [8.762, 5.464, 10.048], [6.709, 3.183, 9.926], [3.161, 8.637, 6.048], [3.761, 6.146, 4.441], [1.928, 3.683, 1.09], [3.597, 2.914, 3.553], [9.81, 8.955, 7.881], [9.661, 2.908, 10.51], [7.444, 1.394, 7.723], [5.159, 5.71, 8.47], [4.204, 8.726, 9.029], [2.929, 0.82, 1.271], [1.446, 7.365, 4.383], [6.346, 7.845, 0.203], [2.753, 6.511, 10.029], [9.648, 3.127, 2.79], [3.352, 4.134, 9.202], [2.754, 1.047, 5.46], [0.589, 2.416, 5.684], [8.965, 5.144, 3.911]]}}, "run_times": ["melt and quench on the learned potential PET-MAD-S 1.6 (with VASP's single points, to correct its pressure), 6 runs (99 to 102 atoms): 6,655 to 15,200 s each on 4 vCPUs (AMD EPYC).", "r²SCAN+rVV10 relaxation in VASP, 6 runs (99 to 102 atoms): 377 to 640 s each on 16 vCPUs (AMD EPYC, Intel Xeon).", "r²SCAN response to a field in VASP, 4 runs (99 to 102 atoms): 1,113 to 1,725 s each on 16 vCPUs (AMD EPYC).", "r²SCAN+rVV10 force constants in VASP, 4 runs (99 to 102 atoms): 750 to 1,468 s each on 16 vCPUs (AMD EPYC, Intel Xeon).", "r²SCAN+rVV10 elastic constants in VASP, 6 runs (99 to 102 atoms): 1,021 to 1,932 s each on 16 vCPUs (AMD EPYC, Intel Xeon).", "HSE06 levels in VASP, 4 runs (99 to 102 atoms): 197 to 277 s each on 16 vCPUs (AMD EPYC, Intel Xeon).", "r²SCAN optical spectrum in VASP, 4 runs (99 to 102 atoms): 464 to 997 s each on 16 vCPUs (AMD EPYC, Intel Xeon)."]}